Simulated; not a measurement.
{"formula": "SmPtAl", "space_group": "Pnma", "property": "Bader charges", "method": {"name": "r²SCAN, with Bader's analysis of the density", "program": "our DFT code", "known_error": "In our tests on ten compounds of lanthanides with 4f in the core, our DFT code's charge on the lanthanide was 0.03 to 0.08 e higher than VASP's, and no other element's differed by more."}, "notes": ["A Bader charge is not an oxidation state: in a salt it's usually smaller, and in an alloy it also counts how the atoms share the space.", "Our own script averages the atoms' charges, and gives any maximum of the density on a bond between two like atoms of a non-metal or metalloid to those atoms.", "Electrons between the atoms, as in an electride, count as an atom's unless the density has a maximum there.", "The values leave out spin–orbit coupling.", "The remaining notes are on the crystal's structure and ground state.", "Sm is calculated as trivalent, with its 4f electrons held in the core, so their moment and levels are left out. Its PAW file is pslibrary's, regenerated with an added f projector that was set by agreement with VASP.", "The ground state's values with spin–orbit coupling are our DFT code's without it, plus the changes that VASP finds in r²SCAN, since our DFT code can't add it with our PAW files that hold 4f electrons in the core."], "structure": {"cell": {"a": 7.051, "b": 4.463, "c": 7.755}, "sites": [["Sm", "4c", 0.0306, 0.25, 0.1809], ["Pt", "4c", 0.2793, 0.25, 0.8854], ["Al", "4c", 0.1432, 0.25, 0.5657]], "relaxed_in": "r²SCAN", "starting_structure": "a calculated one from the Materials Project"}, "values": {"mean_charges_e": {"Sm": 1.52, "Pt": -2.94, "Al": 1.42}, "mean_basin_volumes_Å3": {"Sm": 18.3, "Pt": 32.8, "Al": 9.9}}, "ground_state": {"method": "r²SCAN", "program": "our DFT code", "energy_above_hull_meV_per_atom": 0, "magnetic_order_without_4f_moments": "none"}, "run_times": {"this_property": ["Our DFT code, r²SCAN single point with Bader charges (12 atoms, 400 k-points): 17 s on 16 vCPUs (AMD EPYC)."]}}